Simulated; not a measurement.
{"formula": "CaMo2O4", "space_group": "Cmcm", "property": "magnetic ground state among collinear orders", "method": {"name": "r²SCAN+U (U = 2.7 eV on Mo)", "program": "dft", "known_error": "On oxides and halides with a U in our tests, it told rightly whether a magnet has a net moment or is an antiferromagnet in 158 of 184, missed measured ordered moments by 0.3 μB on average, and gave an order to 10 of 11 that really have none. Its competing phases and elements may have used any of our builds. Put on one zero, their energies agreed within 0.13 meV per atom in nine of ten, but about one magnetic run in fifty ended in another state."}, "notes": ["The moments are spins alone, and a site's is that within a sphere whose radius is about 0.4 of its atom's shortest bond. That holds only a third to three quarters of a 4d or 5d ion's spin.", "The gap in r²SCAN+U may be too narrow, but a U on Mo or W can also open a gap in a crystal that is really a metal."], "caution": "Some of these results are doubtful; see the notes after them.", "structure": {"cell": {"a": 3.128, "b": 10.342, "c": 10.38}, "sites": [["Ca", "4c", 0, 0.1157, 0.25], ["Mo", "8f", 0, 0.3685, 0.0698], ["O", "4a", 0, 0, 0], ["O", "4c", 0, 0.457, 0.25], ["O", "8f", 0, 0.2673, 0.6121]], "relaxed_in": "r²SCAN+U (U = 2.7 eV on Mo)", "starting_structure": "a calculated one from the Materials Project"}, "values": {"magnetic_order": "antiferromagnetic", "kind_of_order_is_decided_in_this_method": true, "net_moment_μB_per_formula_unit": 0.0, "site_moments_μB": {"Mo": [1.65, -1.65]}, "list_of_orders": [{"order": "the ground state's order (spins opposed in all of the Mo–Mo pairs at 3.14 Å, all at 3.18 Å, all at 3.68 Å and none at 4.47 Å)", "energy_meV_per_magnetic_atom": -138}, {"order": "spins opposed in all of the Mo–Mo pairs at 3.14 Å, all at 3.18 Å, none at 3.68 Å and none at 4.47 Å", "energy_meV_per_magnetic_atom": -133}, {"order": "spins opposed in none of the Mo–Mo pairs at 3.14 Å, all at 3.18 Å, all at 3.68 Å and all at 4.47 Å", "energy_meV_per_magnetic_atom": -104}, {"order": "spins opposed in none of the Mo–Mo pairs at 3.14 Å, all at 3.18 Å, none at 3.68 Å and all at 4.47 Å", "energy_meV_per_magnetic_atom": -99}, {"order": "parallel spins", "energy_meV_per_magnetic_atom": 0}]}, "ground_state": {"method": "r²SCAN+U", "program": "dft", "energy_above_hull_meV_per_atom": 31}, "notes_on_the_results": {"notes": ["By their coarse meshes of k-points, the list's energies can be several meV off.", "The crystal lies 31 meV per atom above another structure of this formula, one from the Materials Project in space group Pnma.", "Spins are opposed in all of the Mo–Mo pairs at 3.08 Å and in all at 3.13 Å. The pairs that O bridges at over 140° are Mo–O–Mo at 4.39 Å (180°), all parallel.", "This is the lowest state found from 14 collinear starts. The list's distances and energies, per Mo, are from rougher runs with fewer k-points, on the structure relaxed from parallel spins. With the two compared states relaxed and with the full k-points, this state lies 169 meV per Mo below parallel spins. The list leaves out further states, from −96 up.", "In its magnetic order, a distortion strains the crystal by up to 0.3% and shifts atoms by up to 0.02 Å, which is averaged out in the structure that is given.", "A U works against bonds between atoms of Mo or W, and favours moments in their place. In our tests the U stretched the Mo–Mo pairs of four halides 0.6 to 0.7 Å beyond their measured lengths, which r²SCAN alone missed by 0.2 to 0.3. It stretched two other crystals' by 0.2, and left several as they were. In this crystal, atoms of Mo or W have moments, and their polyhedra share edges or faces. Not all such neighbours really bond. But if these do, their moments, their couplings and the gap may be false, and a form with shorter bonds may be more stable. An oxide may also seem much more stable than it is: of 36 with such moments, the U lowered the energy above the hull in 28, and by over 100 meV per atom in 11."]}}